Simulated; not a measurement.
{"formula": "Co2Al", "space_group": "Cmcm", "property": "Bader charges", "method": {"name": "r²SCAN, with Bader's analysis of the density", "program": "our DFT code", "known_error": "In our tests on over 100 crystals, our DFT code's and VASP's mean charges of an element differed by 0.01 e in the median, and by about 0.3 e at most, in perchlorates, where our DFT code's match a calculation with all the electrons."}, "notes": ["Sites are numbered by element in the order of the structure's list, and are given only where an element's atoms differ by 0.05 e or more.", "A Bader charge is not an oxidation state: in a salt it's usually smaller, and in an alloy it also counts how the atoms share the space.", "Our own script averages the atoms' charges, and gives any maximum of the density on a bond between two like atoms of a non-metal or metalloid to those atoms.", "Electrons between the atoms, as in an electride, count as an atom's unless the density has a maximum there.", "The remaining notes are on the crystal's structure and ground state.", "r²SCAN puts the magnetic metals Cr, Fe and Co too low in energy beside many of their compounds, so one that has been made can seem unstable, most of all where that element is among its competing phases.", "r²SCAN can give a metal moments that are too large, or that the real one lacks, and can choose the wrong order."], "structure": {"cell": {"a": 2.828, "b": 12.185, "c": 3.988}, "sites": [["Co", "4c", 0, 0.0869, 0.25], ["Co", "4c", 0, 0.7468, 0.25], ["Al", "4c", 0, 0.4186, 0.25]], "relaxed_in": "r²SCAN", "starting_structure": "a calculated one from the Alexandria database"}, "values": {"mean_charges_e": {"Co": -0.96, "Al": 1.91}, "charges_of_unlike_sites_e": {"Co1": -1.56, "Co2": -0.36}, "mean_basin_volumes_Å3": {"Co": 14.5, "Al": 5.5}}, "ground_state": {"method": "r²SCAN", "program": "our DFT code", "energy_above_hull_meV_per_atom": 60, "magnetic_order": "ferromagnetic"}, "run_times": {"this_property": ["Our DFT code, r²SCAN single point with Bader charges (6 atoms, 1,280 k-points, spin-polarised): 81 s on 4 vCPUs (AMD EPYC)."]}}